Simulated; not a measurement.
{"formula": "HfZrO4", "space_group": "P2_1", "property": "point defect", "of": {"defect": "Hf vacancy"}, "method": {"name": "HSE06 supercell at one k-point, with the atoms relaxed from where r²SCAN left them after a search in PBEsol, and corrected for its size, with r²SCAN's changes of energy in a larger supercell of 192 atoms", "program": "VASP 6.6.1, with our DFT code for the band gap and the permittivities, and pydefect 0.10.1 for the correction", "known_error": "This sort of defect wasn't checked systematically, but donors' levels deeper than 0.1 eV were 0.3 eV from measured ones on average, and anion vacancies' 0.5 eV; it binds localised holes less deeply than our study in r²SCAN, by up to 2 eV in the widest gaps; those tests had no larger supercell and no relaxation in the hybrid."}, "notes": ["Charges from +2 to −4 were calculated, in a supercell of 96 atoms whose images lie 10.5 Å apart. There, at one mean-value k-point, away from Γ, VASP relaxed 83 defect structures with PBEsol, and then, with r²SCAN, the best at each charge that the defect held. A relaxation stops, often at its first step in the second functional, once it is predicted to gain under 4 meV more in the first or 8 meV in the second, and that gain is counted. One that runs out of steps may have up to 50 meV left. The size correction (after Kumagai and Oba) uses a static permittivity of 20 to 26 by axis.", "Only the nearest neighbours are listed, so longer bonds may be left out.", "The remaining notes are on the crystal's structure and ground state.", "The gap in r²SCAN is typically 20 to 30% too narrow, by our tests."], "caution": "Some of these results are doubtful; see the notes after them.", "structure": {"cell": {"a": 5.051, "b": 5.078, "c": 5.267, "beta": 90.03}, "sites": [["Hf", "2a", 0.2324, 0, 0.032], ["Zr", "2a", 0.2341, 0.5011, 0.4687], ["O", "2a", 0.0367, 0.2498, 0.7327], ["O", "2a", 0.0386, 0.7501, 0.7709], ["O", "2a", 0.428, 0.1387, 0.3662], ["O", "2a", 0.4338, 0.6433, 0.133]], "relaxed_in": "r²SCAN", "starting_structure": "an ordered model of a disordered alloy, made by putting other elements into a structure from the Materials Project or the Crystallography Open Database and relaxing it with the learned potential PET-OMat"}, "values": {"host_band_gap_eV": 5.74, "stable_charges": [2, 1, 0, -1, -2, -4], "further_charges_may_be_stable": true, "transition_levels": [{"charges": "+2/+1", "above_valence_band_eV": 0.17, "below_conduction_band_eV": 5.56}, {"charges": "+1/0", "above_valence_band_eV": 1.17, "below_conduction_band_eV": 4.56}, {"charges": "0/-1", "above_valence_band_eV": 1.68, "below_conduction_band_eV": 4.06}, {"charges": "-1/-2", "above_valence_band_eV": 1.78, "below_conduction_band_eV": 3.95}, {"charges": "-2/-4", "above_valence_band_eV": 1.96, "below_conduction_band_eV": 3.77}]}, "ground_state": {"method": "r²SCAN", "program": "our DFT code", "energy_above_hull_meV_per_atom": 19, "magnetic_order": "none"}, "notes_on_the_results": {"notes": ["VASP then relaxed the perfect cell and eight of the defect's structures in HSE06, on the same lattice. The perfect cell's atoms moved by up to 0.03 Å, which gained 0.05 eV, and the defect's structures were given the same moves beforehand. The valence-band top is the perfect cell's highest level, moved by r²SCAN's step from its k-point to the true top. The gap of 5.74 eV is HSE06's by our DFT code on r²SCAN's structure, plus the 0.03 eV by which relaxing widened it at the cell's k-point. These values leave out spin–orbit coupling, which narrows the ground state's gap by 0.03 eV.", "With r²SCAN, VASP also relaxed the states that are stable or nearly so in a larger supercell, of 192 atoms whose images lie 14.3 Å apart, and corrected them likewise. That changed their energies by +0.09 eV at +2, +0.07 eV at +1, +0.02 eV at 0, +0.02 eV at −1, +0.05 eV at −2, +0.02 eV at −3 and +0.09 eV at −4. HSE06 wasn't run in that cell, and its energies at those charges are given the same changes.", "As the Fermi level rises through the gap, the defect's charge goes from +2 to +1, then 0, then −1, then −2, then −4. (+2/+1) lies 0.17 eV above the valence-band top and 5.56 eV below the conduction-band bottom. (+1/0) lies 1.17 eV above the valence-band top and 4.56 eV below the conduction-band bottom. (0/−1) lies 1.68 eV above the valence-band top and 4.06 eV below the conduction-band bottom. (−1/−2) lies 1.78 eV above the valence-band top and 3.95 eV below the conduction-band bottom. (−2/−4) lies 1.96 eV above the valence-band top and 3.77 eV below the conduction-band bottom. It takes more than one electron at once (negative U), and there the charge −3 lies 0.17 eV higher.", "Counting from the valence-band top, the study from r²SCAN's energies, in HSE06's gap of 5.71 eV on r²SCAN's structure, has (+2/+1) at 0.28 eV; (+1/0) at 1.14 eV; (0/−1) at 1.51 eV; (−1/−2) at 1.71 eV; (−2/−3) at 1.81 eV; (−3/−4) at 1.85 eV. That study's energy at a charge of −3 isn't plain r²SCAN's, whose self-interaction tends to spread a carrier. The trapped hole's energy is taken from its orbital, as calculated in the same structure without that carrier.", "At a charge of −4, its 7 nearest O (at first 2.04 to 2.28 Å away) move by 0.2 to 0.4 Å outwards. At a charge of −2, its 7 nearest O (at first 2.04 to 2.28 Å away) move by up to 0.5 Å outwards and 0.3 Å inwards, and two O have formed a bond of 1.47 Å. At a charge of −1, with one unpaired electron and 92% of the atoms' spin on two O, one O atom nearby moves 1.1 Å, and then has 1 O at 1.34 Å. At a charge of 0, one O atom nearby moves 2.2 Å, into the empty site, and then has 2 O at 1.42 Å. At a charge of +1, with one unpaired electron and 85% of the atoms' spin on two O, one O atom nearby moves 1.9 Å, into the empty site, and then has 2 O at 1.30 to 1.38 Å.", "The defect's own relaxation in HSE06 gained 0.50 eV at +2, 0.09 eV at +1, 0.09 eV at 0, 0.05 eV at −1, 0.04 eV at −2, 0.03 eV at −3 and 0.02 eV at −4. With self-interaction taken out, the study in r²SCAN traps a hole 1.85 eV from the valence-band top, at a charge of −3. Methods can differ by half an eV or more on such a carrier, even on one structure.", "The following capture's numbers are only for information, and aren't settled, since one of its two states isn't counted as stable. At a charge of −2 the defect can capture an electron from the conduction-band bottom, which frees 3.60 eV. The atoms then move, by 5.5 amu^½ Å in mass-weighted distance, and give 3.77 eV to phonons, which is more than that, so it gives off no light. Of that relaxation, 0.26 eV is the correction for the cell's size, mostly for the ions' polarisation beyond it. The motion and its forces are only those within the cell. By the forces that set off that motion, the phonons' mean energy is 29 meV, and so the Huang–Rhys factor is 130. The two states' parabolas cross 0.00 eV up, which is the classical barrier to capture without light. Any error in HSE06's gap passes into these energies. This capture is at the level (−2/−3), 2.13 eV above the valence-band top and 3.60 eV below the conduction-band bottom. That isn't among the levels above, since the state at a charge of −3 misses being stable by 0.17 eV where it comes nearest. In that state, with one unpaired electron and 74% of the atoms' spin on one O, its 7 nearest O (at first 2.04 to 2.28 Å away) move by 0.2 to 0.4 Å outwards.", "At a charge of −2 or above, the vacancy's holes can bond the anions around it in many ways. So further starting structures brought those anions together, or moved one towards the empty site. The most promising new structures, if any, were also relaxed in r²SCAN, and count where it finds them clearly lower. A still lower one isn't ruled out. That near the valence-band top, and at so high a charge, (+2/+1) may not lie in the gap at all, given the error of the correction for the cell's size.", "The study in r²SCAN has these doubts, which the hybrid hasn't tested. With the Fermi level at the valence-band top, Zr on Hf's site and a distant vacancy of Zr together cost 2.3 eV less, so there this vacancy may turn into such a pair.", "The charge −1 is stable by only 0.05 eV, which is within this method's error, so it may not be stable at all. In the study in r²SCAN, the last hole at a charge of +2 is bound hardly more deeply, if at all, than one that traps itself in the perfect crystal, which gains 0.58 eV with its self-interaction avoided. So it may belong or pass to the host, and that charge may not be stable. HSE06 often makes so wide a gap too narrow, by a few tenths of an eV or, in the widest, by over 2 eV, so levels may lie further from one edge or both than is given, and one just inside the true gap may be missed."]}, "run_times": {"this_property": ["Our DFT code, r²SCAN single point (12 atoms, 90 k-points): 17 s on 4 vCPUs (Intel Xeon Platinum 8488C).", "Our DFT code, HSE06 single point with band energies (12 atoms, 36 k-points, bands at 9 k-points): 2.0 min on 16 vCPUs (AMD EPYC).", "Our DFT code, r²SCAN single point with band energies (12 atoms, 128 k-points, bands at 4 k-points): 21 s on 4 vCPUs (Intel Xeon).", "Our DFT code, r²SCAN DFPT Γ-point phonons, permittivity and Born charges with their ground state (12 atoms, 90 k-points, further k-points of its own for the field's response): 1.8 min on 4 vCPUs (Intel Xeon 6975P-C).", "pydefect, finite-size charge corrections, 94 runs: 1 to 4 s each on 4 vCPUs, summing to 3.8 min.", "Its runs, timed or not, include those on the perfect crystal, and the semilocal search for the defect's structures."]}}